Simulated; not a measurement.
{"formula": "Hf2Si0.75Ni0.25", "space_group": "I4/mcm", "property": "random alloy", "of": {"alloy": "Hf2Si1-xNix", "x": 0.25}, "method": {"name": "r²SCAN on a special quasirandom cell of 60 atoms, at 0 K and without the entropy of mixing", "program": "The DFT code, and icet 4.0 for the arrangement", "known_error": "We have no test on such alloys, and in our tests on eight alloys of two metals, the mixing energy missed the measured or fitted one by 17 meV per atom on average, and by 48 in Cu–Au."}, "notes": ["The distances are means over each shared site's 10 nearest atoms.", "The formation energy is relative to hcp Hf, ferromagnetic fcc Ni and diamond Si."], "caution": "Some of these results are doubtful; see the notes after them.", "structure": {"cell": {"a": 6.52, "c": 5.198}, "sites": [["Hf", "8h", 0.1581, 0.6581, 0], [{"Si": 0.75, "Ni": 0.25}, "4a", 0, 0, 0.25]], "relaxed_in": "r²SCAN", "starting_structure": "one between the relaxed Hf2Si and Hf2Ni, both begun in the structure of Hf2Si, which is a calculated one from the Materials Project"}, "values": {"mixing_energy_meV_per_atom": 34.5, "interaction_parameter_eV_per_shared_site": 0.552, "formation_energy_eV_per_atom": -0.638, "net_spin_moment_μB_per_atom": 0.0, "density_g_per_cm3": 11.81, "volume_Å3_per_atom": 18.41, "volume_above_vegards_law_percent": 0.5, "mean_nearest_neighbour_distances_Å": {"Hf–Si": 2.78, "Hf–Ni": 2.77, "Si–Si": 2.63, "Si–Ni": 2.57, "Ni–Ni": 2.51}}, "ground_state": {"method": "r²SCAN", "program": "dft", "energy_above_hull_meV_per_atom": 38}, "notes_on_the_results": {"notes": ["Among measured and predicted phases the hull is of Hf2Si (I4/mcm), HfNi (Cmcm) and Hf, and lies 4 meV per atom below the end members in this structure, from which the mixing energy is taken.", "The mixing energy takes the end members on the cell's own k-points, and would be 34.1 meV per atom with them on their usual meshes. In our tests on small cells of metals, the k-points left errors of up to 4 meV per atom in the mixing energy.", "Neither end member was found to have moments, and the cell was started with parallel spins on Ni. Another cell, which was started without spin, gave a mixing energy of 34.5 meV per atom, at x = 0.25. No other start was tried, so a lower state may exist.", "The cell ended with next to no moment.", "The structure is the supercell's average, in Hf2Si's symmetry, and the atoms lie up to 0.08 Å from its sites. A learned potential took the relaxation's first steps, and DFT finished it."]}, "run_times": {"this_property": ["r²SCAN single point, 5 runs (6 atoms): from 5 s (7×7×7 k-mesh, light settings) to 9 s (7×7×7 k-mesh, spin-polarised, light settings) on 4 vCPUs (AMD EPYC), summing to 37 s.", "r²SCAN relaxation (6 atoms, 7×7×7 k-mesh, 5 steps): 10 s on 4 vCPUs (AMD EPYC).", "r²SCAN single point with band energies (6 atoms, 8×8×8 k-mesh, bands at 216 k-points): 19 s on 4 vCPUs (AMD EPYC).", "r²SCAN single point with density of states (6 atoms, 6×6×6 k-mesh, 12×12×12 k-mesh for the density of states): 12 s on 4 vCPUs (AMD EPYC).", "r²SCAN+SOC single point with density of states (6 atoms, 6×6×6 k-mesh, 12×12×12 k-mesh for the density of states): 15 s on 16 vCPUs (AMD EPYC).", "The learned potential PET-OMat, first guess at the structure, which DFT may not use (6 atoms): 10 s on 4 vCPUs (Intel Xeon).", "r²SCAN single point, 13 runs: from 7 s (6 atoms, 7×7×7 k-mesh, light settings) to 37 s (12 atoms, 144 k-points, spin-polarised, light settings) on 4 vCPUs (AMD EPYC), summing to 4.3 min.", "r²SCAN single point, 3 runs: from 35 s (6 atoms, 1,000 k-points) to 6.8 min (60 atoms, 100 k-points) on 16 vCPUs (AMD EPYC), summing to 13 min.", "r²SCAN relaxation (6 atoms, 320 k-points, 6 steps): 16 s on 4 vCPUs (AMD EPYC).", "r²SCAN relaxation, 3 runs (60 atoms, 48 k-points, 5 steps): from 7.1 min to 19 min (spin-polarised) on 16 vCPUs (AMD EPYC), summing to 44 min.", "r²SCAN single point with band energies (6 atoms, 432 k-points, bands at 216 k-points): 21 s on 4 vCPUs (AMD EPYC).", "The learned potential PET-OMat, relaxations of the shaken end members, with the choice of their supercell (60 atoms): 18 s on 4 vCPUs (AMD EPYC).", "icet and the learned potential PET-OMat, search for a special quasirandom structure, and its relaxation to start DFT from (60 atoms): 18 s on 4 vCPUs (AMD EPYC).", "Together these used 16 vCPU-hours.", "Of these, the runs added for a random alloy's supercell (methods run: r²SCAN, a learned potential) used 16 vCPU-hours.", "A calculation may also rest on runs that weren't added for it.", "Its runs, timed or not, include those on its pure end members."]}}